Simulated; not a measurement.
{"film": "Ni2Al3", "face": "Ni₂Al₃(10-11)", "precursor": "NiCp2", "co_reactants": ["Al(C2H5)3"], "abbreviations": {"CpH": "cyclopentadiene, C5H6", "Cp": "cyclopentadienyl, C5H5"}, "about": "A calculated cycle of thermal atomic layer deposition (ALD), in growth on one face of the film itself, so it says nothing of nucleation on another material. Its values are calculated, and use a measurement only where they say so. The precursor and the process may never have been tried, and volatility wasn't calculated. * marks an adsorbed species, (g) a gas and (s) a solid. Formulas show which atoms are joined, and no multiple bonds.", "caveat": "In rev-vdW-DF2's tests of this slab with Cl, CO and an adatom, a finer k-mesh than the energies' moved an energy of adsorption by up to 0.01 eV (0.9%), a wider cell (where the site was the same) by 0.01 eV (0.9%), and more held layers by 0.04 eV (2.9%), where the percentages are of those energies' mean size.", "series": ["Thermal ALD on Ni₂Al₃(10-11) with Al(C2H5)3, in which the metal's precursor changes", "Thermal ALD on Ni₂Al₃(10-11) from NiCp2, in which the co-reactant changes", "Thermal ALD from NiCp2 and Al(C2H5)3, in which the film or its face changes"], "conditions": "NiCp2 at 10 Pa for 2 s, then Al(C2H5)3 at 100 Pa for 10 s, each followed by 5 s in vacuum. Single Al(C2H5)3 units are in equilibrium with larger molecules, which are taken to land as such units with no barrier.", "method": {"slab": "The slab was cut from the crystal at rev-vdW-DF2's lattice (a = 4.023, c = 4.895 Å), and is 8.5 Å thick, with its lowest 56% of atoms held and Al outermost. In rev-vdW-DF2 it had the lowest surface energy of 27 endings of 9 low-index faces that aren't polar, each in its smallest cell, at chemical potentials midway between those of the film's equilibria with its two neighbouring solids.", "dft": "Plane-wave PAW DFT in our DFT code. Each adsorbed fragment and each step was calculated alone on a slab about 11 to 14 Å wide. Learned potentials proposed poses and paths, and rev-vdW-DF2 gave the structures and the adsorbates' harmonic vibrations. r²SCAN+rVV10, optB88-vdW and RPBE are single points on those. optB88-vdW is close kin to rev-vdW-DF2, so their agreement shows little. RPBE has no dispersion, and can leave a molecule unbound on those structures, which acts as a false barrier to its landing, so its kinetics means little for bulky precursors.", "network": "The steps were listed by rule: the loss of each ligand, the scissions of small fragments, chosen transfers of H and of ligands, and the ways to volatile products. A step outside that list may be faster. A metal complex or silane that any of our cycles doses is taken only in the pose in which it lands, even where a step makes it on the face. Some have a form that is lower by 0.2 to about 2 eV, so such a step can be far too slow. A larger ligand breaks down only by the one or two routes that a rough search with the learned potential PET-MAD found easiest, and takes H in one order. That choice matters: for one Ru precursor, adding other cycles' carbon fragments cut the growth 7 to 600 times, and the precursor's own deposition thousands of times. The co-reactant by itself runs on all this cycle's steps, which depend on the precursor's ligands, so its own deposit, and whether growth counts as self-limited, can differ greatly between cycles on one face.", "rates": "Harmonic transition-state theory, on the adsorbates' own modes less a saddle's lowest, with those under 50 cm⁻¹ raised to that, and ideal gases with their full entropy. There's no tunnelling, and equivalent paths count once. Diffusion and a molecule's landing in its adsorbed state are assumed to have no barrier. An atom joins or leaves a solid, with no barrier, as a bare adatom. On a flat face a lone one usually lies well above the solid, so the last ligand may leave more easily at a real step or island. A metal atom can also do so with one of the face's O, as at a kink, and in a further run with one halogen. Either can give etching, which may or may not be real. Where DFT's layers of a compound film's own elements, or of Al or Zn, gather into islands, atoms also pass straight between those and the solids, which can speed etching as well as growth, though a step's values are a lone adatom's. Other atoms first have to leave theirs.", "simulation": "Our own mean-field rate equations, with 15 sites a nm² and nothing fitted to measurements, ran from the clean face for up to 100 cycles. Residues can go on building up for thousands, so even a growth that isn't marked as still changing may later fall, or stop. By-products never return, one with a metal, Si or B but no C or H leaves no faster than its vapour pressure in that functional allows (where it isn't also a reactant, and the calculated solids and 100 Pa of O2 can make it up; RPBE's is often many powers of ten above the others', and can give false etching), and the face keeps its structure. In a cycle, residues stay on top and block the face, and a solid that their chemical potentials favour is only noted. The precursor was also run by itself, on the steps that all its cycles on this face share, and once more with its metal's carbides, nitrides, oxides and phosphides free to grow and one atomic layer of the film within reach. Any carbon of its own can also become graphite, with no barrier, in a third such run, and in no other. In those three its own O, and its N except on a nitride, are crowded as its other fragments are. No other solid has a surface of its own, so the model can miss the growth of an oxide that ends a real window. The cycles ended sooner only where they repeated exactly, or were very slow to integrate. Any others are marked as still changing if their deposit varied by over 5% plus 0.005 atoms a nm² in the last 30, unless they swing. A swing's mean can depend on the time steps. The metal and each calculated compound of the film's two elements can grow, with no barrier to nucleation or to mixing, though a bare metal atom reaches a compound only through its pure solid, and one atomic layer of the earlier film can react in each cycle, or in the whole of a reactant's run by itself. Many windows rest on that depth. Bare foreign adatoms that are under 1e-20 a site name no solid, unless the face also holds islands of them, or bare carbon chains.", "crowding": "A fragment's binding weakens as in DFT's layers of it, or of one with the same two or more atoms other than H, and steeply beyond the densest, which a small cell can make too sharp for a large ligand. Any other, and NH3, is raised by the layer's spreading pressure times its van der Waals footprint, and if it's volatile by at most its binding. Any attraction in DFT's layers is left out, unless single atoms gather into islands. A gas with a calculated vapour pressure counts as volatile above 1e-4 Pa, a sharp switch that can itself start or stop the growth. Only this cycle's own layers lend their curves, so another cycle on this face may crowd the same fragment differently. A molecule that may lie on top of the layer takes almost no room, so one that evaporates slowly can pile up past a layer. A metal complex's saddle is raised as its reactants are, and any other by the mean of its two sides. There are no hydrogen bonds between unlike species, so NH3 and H2O are hindered too much. In 5678 of our rev-vdW-DF2 calculations of a fragment or a saddle in a layer of another, made after this rule was chosen, the mean rise was 0.52 eV, and 0.80 eV by this rule, whose mean error was 0.50 eV (77% of the rises' mean size). 40% of those layers were of O, CO, Cl or F, and 75% on pure metals. A full layer can jam, since a step's products need their whole size in it, which can give a false lack of growth. Growth can be very sensitive to those sizes: making one residue 7% smaller cut one cycle's a hundredfold, and giving fragments that differ only in H their own sizes, in place of one, moved some onsets by over 200 K, in several functionals alike. The model also assumes that H crowds only H, that bare metal atoms crowd only each other, that a co-reactant's own O, N, halogen, Si, B, Al or Zn species crowd only each other (but for O beside a halide or oxide precursor), and that all the rest crowd each other. In DFT's layers those groups do crowd each other. The assumption stands in for a real layer's defects and for reactions on top of it, so the groups' amounts can add up to more than a real face holds. One further run has a single group. Where a layer was calculated in two cells, and its lone fragment binds more strongly in the wider one than in the narrower, that gain is left out, as is any smaller repulsion."}, "checks_against_measurements": ["This model missed our pass mark against published processes (70% of each outcome right, and temperatures within 50 K, better than guessing their median and 75% in order). So did an earlier version, whose cases guided its changes. It ran at its own doses, on flat faces, and is fitted to no case, but wasn't built blind to any. Growth counted, self-limited or not, at any temperature that the paper tried, unless one foreign solid stayed favoured. The figures are rev-vdW-DF2's. Its new cases are too few for a pass. Of 6 processes that grew the metal, it grew it in 3, but all of those are just old cases with one more dose. In 6 that grew an oxide or a nitride, it grew no metal, but nothing else either. Many of the published ones are only upper bounds, and one is disputed. On the old cases, which are no test of the changes, it grew the metal in 19 of the 24 that did (RPBE in 4, and rev-vdW-DF2 in 2 if every adsorbate crowds every other), and wrongly in 3 of the 11 that didn't. It was off by 78 K (16%; +58 K) in 18 lowest reported temperatures of growth, against 47 K for guessing, and by 267 K (50%; +255 K) in 8 of decomposition, or 126 K (24%; +37 K) with graphite, against 86 K. Temperatures outside 50 to 650 °C count as those ends, and without graphite 9 of the 15 precursors didn't decompose below 650 °C. Most of the processes that grew the metal burn the ligands of Ru, Rh or Ir, and none confirms the model's growth from a chloride, or of a silicide or an aluminide.", "The model also missed our pass mark on published processes for Co, Cu, Ni, Pt, W and four nitrides, with no silicide or aluminide among them. They were listed beforehand, but the model was then changed after runs on closely related cycles, and a few weren't calculated. In rev-vdW-DF2 it grew the metal in 13 of 15 that did (7 if every adsorbate crowds every other, and 4 in RPBE), though two of those were only a Cu precursor's own decomposition. The count stayed at 13 until more of nitrogen's steps were added, which made it 14, but that came after these results had been seen, so the gain is no test. It grew the metal in just 2 of 12 more that had been set aside as poorer tests. It grew a conducting nitride in 2 of 10 that did, and only from 450 °C. Of 28 that gave an oxide, another nitride or nothing, it wrongly grew the conductor in 11 (4 with that crowding), and nothing in 14. With O₂ or O₃ as the only co-reactant, all 12 processes of Co, Cu, Ni and W really gave oxides, but it gave the metal in 7. It was off by a mean 122 K (23% of the absolute temperature; +89 K with its sign) in 11 lowest reported temperatures of growth, most of all on the nitrides, against 79 K for guessing their median. In 11 temperatures of decomposition, many only bounds and none on Cu or Ni, it was off by 264 K (51%; +264 K), or 135 K (26%; +84 K) with graphite, against 66 K. Those figures count as 650 °C the 2 that didn't grow below that, and the 7 that didn't decompose (1 with graphite).", "Against the tabulated enthalpies of 26 whole reactions of 12 precursors (halides, carbonyls and RuO₄), for each molecule of precursor, the mean absolute error was 1.57 eV (47% of the mean size) in rev-vdW-DF2, 1.59 (47%) in r²SCAN+rVV10, 1.94 (57%) in optB88-vdW and 1.76 (52%) in RPBE. Every one was too far uphill in every method, so the methods' spread doesn't show this error. VASP repeated three of them in all but RPBE, and was a further 0.05 to 0.36 eV uphill (2% to 13% of the error). In rev-vdW-DF2, 93 differences between them of over 0.3 eV (5.1 on average) were 15% off, and 95% had the right sign. So rev-vdW-DF2 missed our pass mark (0.5 eV and 15%). For 3 that burn two precursors' ligands, the mean absolute error was 5.53 eV (8.9% of the mean size) in rev-vdW-DF2, 4.46 (7.1%) in r²SCAN+rVV10, 5.67 (9.1%) in optB88-vdW and 4.88 (7.8%) in RPBE. So rev-vdW-DF2 missed our pass mark (the same).", "Against 15 barriers of small molecules on Ru, Rh, Ir and NiAl, derived from measurements (three are those of functionals that match molecular beams, one of them RPBE), the mean absolute error was 0.41 eV (46% of the mean size) in rev-vdW-DF2, 0.50 (55%) in r²SCAN+rVV10, 0.35 (39%) in optB88-vdW and 0.16 (18%) in RPBE. On average rev-vdW-DF2 put the 7 from the gas 0.56 eV (77%) too low, the 5 splittings on the surface 0.29 eV (31%) too low and the 3 recombinations 0.28 eV (22%) too high. In rev-vdW-DF2, 29 differences between them of over 0.2 eV (0.87 on average) were 58% off, and 86% had the right sign. So rev-vdW-DF2 missed our pass mark (0.2 eV and 25%, with differences under 50% off and 85% right in sign). RPBE met it. Trends between faces are barely tested. No measured case had a halogen, a precursor or a large ligand, or was on Mo or a silicide.", "Against 9 binding energies of H, O and small molecules on Ru, Rh and Ir, derived from measurements, the mean absolute error was 0.33 eV (29% of the mean size) in rev-vdW-DF2, 0.49 (43%) in r²SCAN+rVV10, 0.33 (29%) in optB88-vdW and 0.29 (25%) in RPBE. In rev-vdW-DF2, all of them were too strong. RPBE's error is mostly that of NH₃ and two alkanes, which it binds too weakly or not at all. In rev-vdW-DF2, 7 differences between them of over 0.2 eV (0.61 on average) were 25% off, and 100% had the right sign. So rev-vdW-DF2 missed our pass mark (0.2 eV and 25%, with differences under 50% off and 85% right in sign). Trends between faces are barely tested. No measured case had a halogen, a precursor or a large ligand, or was on Mo or a compound."], "this_network": {"fragments": 51, "steps": {"with a saddle": 64, "with no saddle on their lowest proposed path": 1, "with an estimated top": 1, "dropped, since a fragment of theirs falls apart by itself": 1}, "layers": 11}, "how_steps_are_given": "All are for the bare face, and count from reactants that lie apart, so crowding changes them. A rate is the constant times each reactant's coverage, and a landing's is for one site at its dose's pressure. The bonds and the prefactor are rev-vdW-DF2's, and the prefactor goes with the electronic barrier at 300 °C. The lists of fastest steps rank only scissions, chosen transfers and desorption, and not additions or most other reverse steps, which may be faster.", "cycle": {"simulation": "rev-vdW-DF2's at 400 °C", "outcome": "the cycles deposit an excess of the co-reactant's metal, with solid C favoured; the co-reactant by itself, from the clean face, goes on depositing its own metal", "route": "A closed route for one unit of film, which doesn't run at any useful rate. It's pieced together from the commonest steps in any of that simulation's cycles, with a preference for taking up a co-reactant and for ordinary by-products.", "net": {"reaction": "2 NiCp2(g) + 3 Al(C2H5)3(g) → Ni2Al3(s) + 4 CpH(g) + 9 C2H4(g) + 5/2 H2(g)", "electronic energy, and free energy at 200, 300 and 400 °C with each gas at 1 bar, in eV": {"rev-vdW-DF2": [3.02, -4.49, -5.85, -7.18], "r²SCAN+rVV10": [4.68, -2.83, -4.19, -5.52], "optB88-vdW": [3.17, -4.33, -5.69, -7.03], "RPBE": [2.06, -5.44, -6.8, -8.14]}, "agreement": "The functionals agree on the sign at 300 °C, where they differ by up to 2.61 eV, or 46% of its mean size.", "by_other_methods": {"about": "Enthalpy at 298 K, partly from measurement. The gases and the solid's free atoms are in each method, in Gaussians, with rev-vdW-DF2's vibrations. The atoms condense by their elements' measured enthalpies of sublimation (CRC Handbook, 2000), and a compound forms from its elements in rev-vdW-DF2. It has no spin–orbit coupling, whose lowering of a heavy atom would put deposition further downhill. No rate or simulation uses it. Against the tabulated enthalpies of 12 reductions of gaseous halides and oxides by H₂, the mean absolute error was 0.46 eV (20% of the mean size) in ωB97M-V, 0.55 (23%) in ωB97M(2) and 0.35 (15%) in CCSD(T). So ωB97M-V missed our pass mark (0.5 eV and 15%). On the 26 reactions by which the slabs' methods were checked, the mean absolute error was 0.72 eV (21% of the mean size) in ωB97M-V, 0.85 (25%) in ωB97M(2) and 0.32 (9.4%) in CCSD(T). On the 3 that burn ligands, the mean absolute error was 1.68 eV (2.7% of the mean size) in ωB97M-V, 1.68 (2.7%) in ωB97M(2) and 0.32 (2.1%) in CCSD(T) (on the 1 that gave a value). No scored case had Rh or Ir. The double hybrid ωB97M(2) can break down on Ni and Co complexes: it gives 4.0 eV for Ni(CO)4 → Ni + 4 CO, over twice CCSD(T)'s 1.9. No scored case had Co.", "enthalpy_at_25_°C_eV": {"CCSD(T)": 3.47, "ωB97M-V": 2.97, "ωB97M(2)": 4.78}}}, "doses": [{"dose": "NiCp2", "sum": "2 NiCp2(g) + 4 Al(C2H5)* → Ni2Al3(s) + Al(s) + 4 CpH(g) + 4 C2H4(g)", "steps": [{"step": "NiCp2(g) → NiCp2*", "times": "2", "rev-vdW-DF2": [-1.91, 0.0, 3.8, 3.7, 3.7], "r²SCAN+rVV10": [-1.6, 0.0, 3.8, 3.7, 3.7], "optB88-vdW": [-1.95, 0.0, 3.8, 3.7, 3.7], "RPBE": [-0.85, 0.0, 3.8, 3.7, 3.7]}, {"step": "NiCp2* → Ni(Cp)* + (Cp)*", "times": "2", "note": "Its top is the highest of several saddles.", "rev-vdW-DF2": [-3.15, 2.4, 4.3, 5.6], "r²SCAN+rVV10": [-3.32, 1.0, 3.4, 5.1, 6.3], "optB88-vdW": [-3.19, 1.05, 2.8, 4.7, 5.9], "RPBE": [-2.71, -0.3, 2.0, 3.7], "bonds_at_the_saddle": "Ni–C 2.16 Å", "log10_prefactor": 13.9}, {"step": "Ni(Cp)* → Ni* + (Cp)*", "times": "2", "rev-vdW-DF2": [0.71, 1.43, -2.2, 0.2, 2.0], "r²SCAN+rVV10": [1.11, 1.73, -5.3, -2.4, -0.2], "optB88-vdW": [0.59, 1.36, -1.5, 0.8, 2.5], "RPBE": [0.89, 1.75, -5.6, -2.6, -0.4], "bonds_at_the_saddle": "Ni–C 2.28 Å", "log10_prefactor": 12.8}, {"step": "Al(C2H5)* → Al* + C2H5*", "times": "4", "rev-vdW-DF2": [-0.3, 0.7, 5.5, 6.7, 7.6], "r²SCAN+rVV10": [-0.27, 0.79, 4.5, 6.0, 7.0], "optB88-vdW": [-0.3, 0.75, 5.0, 6.3, 7.3], "RPBE": [-0.11, 0.97, 2.7, 4.5, 5.7], "bonds_at_the_saddle": "Al–C 2.43 Å", "log10_prefactor": 12.9}, {"step": "C2H5* → C2H4* + H*", "times": "4", "rev-vdW-DF2": [-0.2, 1.25, 0.9, 3.0, 4.5], "r²SCAN+rVV10": [-0.19, -0.2, 2.1, 3.7], "optB88-vdW": [-0.26, 1.23, 3.2, 4.6], "RPBE": [-0.14, 1.29, 0.4, 2.6, 4.2], "bonds_at_the_saddle": "C–H 2.02 Å", "log10_prefactor": 14.0}, {"step": "(Cp)* + H* → CpH*", "times": "4", "rev-vdW-DF2": [0.13, 0.9, 3.5, 5.2, 6.4], "r²SCAN+rVV10": [0.09, 0.91, 3.3, 5.1, 6.3], "optB88-vdW": [0.19, 0.92, 3.2, 4.9, 6.2], "RPBE": [0.09, 0.82, 4.3, 5.9, 7.0], "bonds_at_the_saddle": "C–H 1.67 Å", "log10_prefactor": 13.1}, {"step": "CpH* → CpH(g)", "times": "4", "rev-vdW-DF2": [1.99, 1.99, -2.6, 1.0, 3.4], "r²SCAN+rVV10": [2.13, 2.13, -4.2, -0.3, 2.4], "optB88-vdW": [2.02, 2.02, -3.0, 0.7, 3.2], "RPBE": [1.03, 1.03, 7.6, 9.4, 10.6], "log10_prefactor": 18.5}, {"step": "C2H4* → C2H4(g)", "times": "4", "rev-vdW-DF2": [1.66, 1.66, -0.6, 2.4, 4.4], "r²SCAN+rVV10": [1.77, 1.77, -1.8, 1.4, 3.6], "optB88-vdW": [1.71, 1.71, 2.0, 4.1], "RPBE": [1.17, 1.17, 4.6, 6.7, 8.1], "log10_prefactor": 16.9}, {"step": "Ni* → Ni(s)", "times": "2", "reaction_energy_eV": {"rev-vdW-DF2": 0.06, "r²SCAN+rVV10": -0.2, "optB88-vdW": 0.13, "RPBE": 0.2}}, {"step": "3/4 Ni(s) + Al* → 1/4 Ni3Al4(s)", "times": "8/3", "reaction_energy_eV": {"rev-vdW-DF2": -1.03, "r²SCAN+rVV10": -1.13, "optB88-vdW": -0.97, "RPBE": -0.96}}, {"step": "2 Ni3Al4(s) + Al* → 3 Ni2Al3(s)", "times": "1/3", "reaction_energy_eV": {"rev-vdW-DF2": -0.41, "r²SCAN+rVV10": -0.43, "optB88-vdW": -0.48, "RPBE": -0.31}}, {"step": "Al* → Al(s)", "reaction_energy_eV": {"rev-vdW-DF2": 0.08, "r²SCAN+rVV10": 0.0, "optB88-vdW": 0.17, "RPBE": 0.1}}]}, {"dose": "Al(C2H5)3", "sum": "Al(s) + 3 Al(C2H5)3(g) → 4 Al(C2H5)* + 5 C2H4(g) + 5/2 H2(g)", "steps": [{"step": "Al(C2H5)3(g) → Al(C2H5)2* + C2H5*", "times": "3", "note": "No minimum was found for Al(C2H5)3*, whose pieces stand for it.", "rev-vdW-DF2": [-2.13, 0.0, 4.9, 4.8, 4.8], "r²SCAN+rVV10": [-2.35, 0.0, 4.9, 4.8, 4.8], "optB88-vdW": [-2.16, 0.0, 4.9, 4.8, 4.8], "RPBE": [-1.03, 0.0, 4.9, 4.8, 4.8]}, {"step": "Al(C2H5)2* → Al(C2H5)* + C2H5*", "times": "3", "rev-vdW-DF2": [-0.64, 0.02, 12.1, 12.2, 12.2], "r²SCAN+rVV10": [-0.6, 0.07, 11.6, 11.7, 11.8], "optB88-vdW": [-0.69, 0.0, 12.3, 12.3, 12.3], "RPBE": [-0.8, 0.0, 12.4, 12.4, 12.4], "bonds_at_the_saddle": "Al–C 2.49 Å", "log10_prefactor": 12.3}, {"step": "C2H5* → C2H4* + H*", "times": "5", "values": "as above"}, {"step": "C2H4* → C2H4(g)", "times": "5", "values": "as above"}, {"step": "Al(s) → Al*", "reaction_energy_eV": {"rev-vdW-DF2": -0.08, "r²SCAN+rVV10": 0.0, "optB88-vdW": -0.17, "RPBE": -0.1}}, {"step": "Al* + C2H5* → Al(C2H5)*", "rev-vdW-DF2": [0.3, 1.01, 2.4, 4.3, 5.6], "r²SCAN+rVV10": [0.27, 1.06, 1.8, 3.8, 5.2], "optB88-vdW": [0.3, 1.06, 1.9, 3.9, 5.2], "RPBE": [0.11, 1.08, 1.7, 3.7, 5.1], "bonds_at_the_saddle": "Al–C 2.43 Å", "log10_prefactor": 13.2}, {"step": "2 H* → H2*", "times": "5/2", "rev-vdW-DF2": [0.8, 1.05, 2.4, 4.2, 5.6], "r²SCAN+rVV10": [0.92, 1.19, 0.9, 3.0, 4.5], "optB88-vdW": [0.87, 1.13, 1.5, 3.5, 5.0], "RPBE": [0.73, 1.05, 2.3, 4.2, 5.6], "bonds_at_the_saddle": "H–H 0.92 Å", "log10_prefactor": 13.4}, {"step": "H2* → H2(g)", "times": "5/2", "rev-vdW-DF2": [0.05, 0.05, 11.5, 11.4, 11.3], "r²SCAN+rVV10": [0.05, 0.05, 11.5, 11.4, 11.3], "optB88-vdW": [0.06, 0.06, 11.3, 11.3, 11.2], "RPBE": [-0.01, 0.0, 12.1, 11.9, 11.8], "log10_prefactor": 11.8}]}]}, "competing_reactions": {"fastest_steps_of_each_reactant_and_ligand": {"NiCp2*": [{"step": "NiCp2* → Ni(Cp)* + (Cp)*", "values": "as above"}, {"step": "NiCp2* → Ni(cyclo[CCHCHCHCH])(Cp)* + H*", "rev-vdW-DF2": [-2.39, 0.3, 2.6, 4.2], "r²SCAN+rVV10": [-2.48, 1.42, -0.3, 2.0, 3.7], "optB88-vdW": [-2.47, 1.33, 0.6, 2.8, 4.4], "RPBE": [-1.8, 1.38, 0.0, 2.3, 4.0], "bonds_at_the_saddle": "C–H 1.75 Å", "log10_prefactor": 14.5}, {"step": "NiCp2* → NiCp2(g)", "rev-vdW-DF2": [1.91, 1.91, -1.6, 1.8, 4.2], "r²SCAN+rVV10": [1.6, 1.6, 1.6, 4.5, 6.5], "optB88-vdW": [1.95, 1.95, -2.1, 1.4, 3.9], "RPBE": [0.85, 0.85, 9.7, 11.2, 12.2], "log10_prefactor": 18.6}], "(Cp)*": [{"step": "(Cp)* → cyclo[CCHCHCHCH]* + H*", "rev-vdW-DF2": [0.04, 1.57, -2.0, 0.7, 2.6], "r²SCAN+rVV10": [0.0, 1.54, -1.6, 1.0, 2.9], "optB88-vdW": [-0.01, 1.61, -2.4, 0.3, 2.3], "RPBE": [-0.03, 1.7, -3.4, -0.5, 1.6], "bonds_at_the_saddle": "C–H 1.53 Å", "log10_prefactor": 14.5}, {"step": "(Cp)* → CHCHCHCHCH*", "rev-vdW-DF2": [0.2, 1.62, -3.2, -0.3, 1.7], "r²SCAN+rVV10": [0.08, 1.6, -3.1, -0.2, 1.8], "optB88-vdW": [0.13, 1.63, -3.4, -0.4, 1.7], "RPBE": [0.31, 1.69, -4.0, -1.0, 1.2], "bonds_at_the_saddle": "C–C 2.15 Å", "log10_prefactor": 13.9}], "C2H5*": [{"step": "C2H5* → C2H4* + H*", "values": "as above"}, {"step": "C2H5* → CH3CH* + H*", "rev-vdW-DF2": [0.01, 1.47, -1.6, 0.9, 2.6], "r²SCAN+rVV10": [0.05, 1.57, -2.6, 0.0, 1.9], "optB88-vdW": [-0.04, 1.52, -2.1, 0.5, 2.3], "RPBE": [0.02, 1.52, -2.1, 0.5, 2.3], "bonds_at_the_saddle": "C–H 1.72 Å", "log10_prefactor": 13.8}, {"step": "C2H5* → CH2* + CH3*", "rev-vdW-DF2": [-0.41, 1.93, -6.6, -3.1, -0.6], "r²SCAN+rVV10": [-0.44, 2.04, -7.7, -4.0, -1.4], "optB88-vdW": [-0.47, 1.93, -6.5, -3.1, -0.6], "RPBE": [-0.45, 1.94, -6.7, -3.2, -0.7], "bonds_at_the_saddle": "C–C 2.23 Å", "log10_prefactor": 13.9}]}, "the_precursor_alone": {"gases_given_off_less_taken_up_per_nm2": {"NiCp2(g)": -3.0, "CpH(g)": 2.7, "H2(g)": 1.7, "AlCp(g)": 0.22}, "left_on_each_nm2": {"Ni*": 0.2, "CH*": 0.13, "CHCHCH*": 0.05}, "one_of_its_routes": "Ni2Al3(s) + NiCp2(g) → 3 NiAl(s) + CpH(g) + cyclo[CCCHCHCH]* + 1/2 H2(g)", "steps": [{"step": "NiCp2(g) → NiCp2*", "values": "as above"}, {"step": "NiCp2* → Ni(Cp)* + (Cp)*", "values": "as above"}, {"step": "Ni(Cp)* → Ni(cyclo[CCHCHCHCH])* + H*", "rev-vdW-DF2": [0.26, 1.57, -2.4, 0.2, 2.0], "r²SCAN+rVV10": [0.27, 1.71, -3.9, -1.0, 1.0], "optB88-vdW": [0.21, 1.6, -2.7, 0.0, 1.8], "RPBE": [0.33, 1.71, -3.8, -1.0, 1.0], "bonds_at_the_saddle": "C–H 1.58 Å", "log10_prefactor": 14.0}, {"step": "Ni(cyclo[CCHCHCHCH])* → Ni* + cyclo[CCHCHCHCH]*", "rev-vdW-DF2": [0.49, 1.46, -1.6, 1.0, 2.9], "r²SCAN+rVV10": [0.84, 1.75, -4.6, -1.5, 0.8], "optB88-vdW": [0.36, 1.39, -0.9, 1.7, 3.4], "RPBE": [0.53, 1.59, -3.0, -0.1, 2.0], "bonds_at_the_saddle": "Ni–C 3.08 Å", "log10_prefactor": 13.9}, {"step": "cyclo[CCHCHCHCH]* → cyclo[CCCHCHCH]* + H*", "rev-vdW-DF2": [-0.36, 1.36, 0.0, 2.3, 3.9], "r²SCAN+rVV10": [-0.53, 1.3, 0.6, 2.8, 4.3], "optB88-vdW": [-0.41, 1.38, -0.2, 2.1, 3.7], "RPBE": [-0.24, 1.52, -1.7, 0.9, 2.7], "bonds_at_the_saddle": "C–H 1.65 Å", "log10_prefactor": 14.2}, {"step": "(Cp)* + H* → CpH*", "values": "as above"}, {"step": "CpH* → CpH(g)", "values": "as above"}, {"step": "2 H* → H2*", "times": "1/2", "values": "as above"}, {"step": "H2* → H2(g)", "times": "1/2", "values": "as above"}, {"step": "Ni* → Ni(s)", "values": "as above"}, {"step": "Ni2Al3(s) → 2 NiAl(s) + Al*", "reaction_energy_eV": {"rev-vdW-DF2": 0.41, "r²SCAN+rVV10": 0.47, "optB88-vdW": 0.44, "RPBE": 0.33}}, {"step": "1/3 Ni(s) + Al* → 1/3 NiAl3(s)", "times": "3", "reaction_energy_eV": {"rev-vdW-DF2": -0.47, "r²SCAN+rVV10": -0.54, "optB88-vdW": -0.41, "RPBE": -0.43}}, {"step": "1/2 NiAl3(s) → 1/2 NiAl(s) + Al*", "times": "2", "reaction_energy_eV": {"rev-vdW-DF2": 0.09, "r²SCAN+rVV10": 0.14, "optB88-vdW": 0.04, "RPBE": 0.05}}]}, "by_thermodynamics": {"about": "Each reactant's most favourable overall reaction by itself or with the film, whatever its rate, among the calculated solids and this network's gases, by rev-vdW-DF2's free energy at 300 °C.", "NiCp2": {"reaction": "Ni2Al3(s) + NiCp2(g) → 3 NiAl(s) + 15/2 C(s) + 5/2 CH4(g)", "electronic energy, and free energy at 200, 300 and 400 °C with each gas at 1 bar, in eV": {"rev-vdW-DF2": [-6.35, -7.07, -7.21, -7.33], "r²SCAN+rVV10": [-6.23, -6.95, -7.09, -7.21], "optB88-vdW": [-6.35, -7.07, -7.21, -7.33], "RPBE": [-5.18, -5.9, -6.04, -6.17]}, "agreement": "The functionals agree on the sign at 300 °C, where they differ by up to 1.17 eV, or 17% of its mean size."}, "Al(C2H5)3": {"reaction": "Al(C2H5)3(g) → 1/4 Al4C3(s) + 3/2 C(s) + 15/4 CH4(g)", "electronic energy, and free energy at 200, 300 and 400 °C with each gas at 1 bar, in eV": {"rev-vdW-DF2": [-2.5, -4.0, -4.27, -4.53], "r²SCAN+rVV10": [-2.67, -4.17, -4.44, -4.7], "optB88-vdW": [-2.47, -3.97, -4.24, -4.5], "RPBE": [-2.22, -3.72, -3.99, -4.25]}, "agreement": "The functionals agree on the sign at 300 °C, where they differ by up to 0.45 eV, or 11% of its mean size."}}, "decomposition_in_the_gas": {"method": "Single points in Gaussian bases in our DFT code, on PBE0-D3(BJ) structures, for the single steps that a search with the learned potential OrbMol-v2 found likeliest. Saddles have transition-state theory's rates, and bonds that break without one a ceiling, from rejoining at every collision. The rates are for 10 Pa of the vapour in 100 Pa of N2, and are forward ones alone, so less is lost where the products rejoin. Surfaces, chains and routes of several steps aren't counted, and can be far faster. Against 5 measured rates of silanes' and aluminium alkyls' eliminations at high pressure, the rates were off by a mean factor of 18.1 in ωB97M-V, 19.8 in PBE0-D3(BJ) and 86.0 in r²SCAN-D4. As free-energy barriers, in ωB97M-V, 8 differences between them of over 0.2 eV (0.68 on average) were 29% off, and 100% had the right sign. So ωB97M-V missed our pass mark (tenfold, with differences under 50% off and 85% right in sign). No transition metal's rate was checked, nor the slowing at low pressure. These rates aren't in the simulation.", "NiCp2": {"fastest_at_400_°C": "NiCp2 → NiCp + Cp", "doubts": ["Some of these results are doubtful; see the notes after them."], "log10 of a ceiling on the calculated channels' forward rate per second at 200, 300 and 400 °C": {"ωB97M-V": [-16.3, -10.0, -5.5], "PBE0-D3(BJ)": [-17.3, -10.8, -6.2], "r²SCAN-D4": [-20.6, -13.5, -8.5], "ωB97M(2)": [-19.8, -12.8, -7.9], "CCSD(T)": [-20.6, -13.5, -8.5]}, "notes_on_the_results": {"doubts": ["ωB97M-V's energy of NiCp2 → NiCp + Cp is 38 kJ/mol below CCSD(T)'s 390 (both electronic), so the main value is unsure."]}}, "Al(C2H5)3": {"fastest_at_400_°C": "Al(C2H5)3 → AlH(C2H5)2 + C2H4", "log10 of the calculated channels' forward rate per second at 200, 300 and 400 °C": {"ωB97M-V": [-1.5, 1.0, 2.8], "PBE0-D3(BJ)": [-0.8, 1.6, 3.3], "r²SCAN-D4": [0.5, 2.6, 4.2], "ωB97M(2)": [-2.0, 0.6, 2.4], "CCSD(T)": [-1.8, 0.8, 2.6]}}}}, "simulated_growth": {"about": "Simulated every 25 °C. Growth is the metal's atoms a nm² in the last cycle, and counts from 0.15. It's unlimited, as in chemical vapour deposition, if it's over 30 or if a dose of the precursor by itself still deposits over a quarter as much after 200 to 1,900 s of it, on the shared steps, which lack any traps or routes that this cycle's add. That deposit may then still be changing, by tenfold or more. What one reactant deposits otherwise is named at about that share, and etching is a net loss of the metal. Such rates assume an endless supply of gas. Self-limited growth needn't be saturated, since the cycle may clear the residues that stop a reactant by itself. A window is where growth is self-limited, the metal's share of the deposit is within 9 at.% of the film's, the precursor doesn't go on depositing with its residues, and no foreign solid is named. One is named only if it's favoured at the end of every dose (in unlimited growth, of the precursor's), among the elements and the incomplete set of compounds, nearly all binary, that were calculated. The face also has to hold over one atom a nm² of each of its foreign elements, even if only in whole ligands, so a solid may be favoured within a window too. Of several, the one that gains most for each of its atoms is named, though another may be more stable. All four functionals put every checked deposition from a halide, a carbonyl or RuO4 too far uphill, by about half of its enthalpy's mean size, so a lack of growth, or etching, may be false even where they agree.", "doubt": "The precursor's carbon has no sink in the model's main runs, so any that stays shuts the face, and limits the growth by assumption. A lack of deposition by the precursor alone, or a window's upper end, is therefore no sign that it's stable. In the other limit, if its carbon can also become graphite with no barrier, which may be too easy, the precursor alone first goes on depositing at 450 °C in rev-vdW-DF2. Only bare C atoms and chains become graphite, so any other fragments can jam the face, and delay that by over 100 K. ", "rev-vdW-DF2": {"°C": [100, 150, 200, 250, 300, 350], "Ni in a cycle": [0, 0.01, 0, 0, 0, 0, 0], "Al in a cycle": [0, 4.4], "Ni from the precursor alone, with no sink for its carbon": [0, 0, 0, 0, 0, 0, 0], "Ni from the precursor alone, if its residues can form solids, and its carbon graphite, with no barrier": [0, 0, 0, 0, 0, 0, 0], "atoms from Al(C2H5)3 alone, in one dose after a long exposure of the clean face": [0.1, 4.1, 0.13, 0.12, 2.2, 29, 270], "still_changing_in_the_last_cycle": "175 to 325 and 425 to 450 °C", "C left in broken ligands by its first dose": [15, 15, 15], "at_275_°C_where_the_cycles_give_no_growth": {"most_limiting_step": "The face is still slowly filling with C, of which the doses remove less than they bring."}}, "r²SCAN+rVV10": {"outcomes": {"50 to 125 °C": "no growth of Ni2Al3", "150 to 200 °C": "no growth of Ni2Al3, with solid Al4C3 favoured; the co-reactant by itself, from the clean face, goes on depositing its own metal", "225 °C": "the cycles deposit an excess of the co-reactant's metal, with solid Al4C3 favoured; the co-reactant by itself, from the clean face, goes on depositing its own metal", "250 °C": "the cycles deposit an excess of the co-reactant's metal, with solid Al4C3 favoured", "275 °C": "no growth of Ni2Al3, with solid C favoured", "300 to 325 °C": "no growth of Ni2Al3, with solid C favoured; the co-reactant by itself, from the clean face, goes on depositing its own metal", "350 to 650 °C": "the cycles deposit an excess of the co-reactant's metal, with solid C favoured; the co-reactant by itself, from the clean face, goes on depositing its own metal"}, "°C": [100, 150, 200, 250, 300, 350], "Ni in a cycle": [0, 0, 0, 0.008, 0, 0, 0], "Al in a cycle": [0, 0.71, 2.7, 0.17, 1.8, 18], "Ni from the precursor alone, with no sink for its carbon": [0, 0, 0, 0.011, 0, 0, 0], "Ni from the precursor alone, if its residues can form solids, and its carbon graphite, with no barrier": [0, 0, 0, 0.011, 0, 0, 0.009], "atoms from Al(C2H5)3 alone, in one dose after a long exposure of the clean face": [0, 0.029, 3.4, 32], "still_changing_in_the_last_cycle": "250 to 300 and 475 to 500 °C", "C left in broken ligands by its first dose": [0, 0.71, 3.1, 7.0, 13], "at_325_°C_where_the_cycles_give_no_growth": {"left_on_each_nm2": {"Al*": 6.3, "cyclo[CCCHCHCH]*": 2.2, "Al(C2H5)*": 2.2, "CHCHCC*": 1.2}, "most_limiting_step": "None was found within a few cycles, but making C2H2* → C2H2(g) ten times faster both ways helps later. Over the last 20 of 200 more cycles the mean growth is 5.2e-06 with that haste, and 9.3e-07 without. No other step was followed so long."}}, "optB88-vdW": {"°C": [100, 150, 200, 250, 300, 350], "Ni in a cycle": [0, 0, 0, 0, 0.029], "Al in a cycle": [0], "Ni from the precursor alone, with no sink for its carbon": [0, 0, 0, 0, 0, 0, 0], "Ni from the precursor alone, if its residues can form solids, and its carbon graphite, with no barrier": [0, 0, 0, 0, 0, 0, 0], "atoms from Al(C2H5)3 alone, in one dose after a long exposure of the clean face": [0.082, 3.7, 3.4, 0.57, 11, 140, 1100], "still_changing_in_the_last_cycle": "175 to 275 and 375 to 425 °C", "earlier_cycles_that_did_grow_where_the_last_doesn't,_if_ten_or_more": {"225 °C": 28}, "C left in broken ligands by its first dose": [15, 16, 16], "at_150_°C_where_the_cycles_give_no_growth": {"most_limiting_step": "Ni(Cp)* → Ni* + (Cp)*, in the dose and purge of Al(C2H5)3. Its barrier on the bare face is 1.36 eV. Made ten times faster both ways, it raises the growth a few cycles later from 0.06 to 0.44, the most of 8 tried that pile up no residue. Over the last 20 of 200 more cycles the mean growth is 0.37 with that haste, and 0.052 without. It makes a bare adatom, which real growth may not need."}}, "RPBE": {"outcomes": {"50 to 100 °C": "no growth of Ni2Al3", "125 °C": "no growth of Ni2Al3; the co-reactant by itself, from the clean face, goes on depositing its own metal", "150 to 175 °C": "the cycles deposit an excess of the co-reactant's metal; the co-reactant by itself, from the clean face, goes on depositing its own metal", "200 to 225 °C": "the cycles deposit an excess of the co-reactant's metal, with solid Al4C3 favoured; the co-reactant by itself, from the clean face, goes on depositing its own metal", "250 to 275 °C": "the cycles deposit an excess of the co-reactant's metal; the co-reactant by itself, from the clean face, goes on depositing its own metal", "300 °C": "the cycles deposit an excess of the co-reactant's metal, with solid Al4C3 favoured; the co-reactant by itself, from the clean face, goes on depositing its own metal", "325 to 650 °C": "the cycles deposit an excess of the co-reactant's metal, with solid C favoured; the co-reactant by itself, from the clean face, goes on depositing its own metal"}, "°C": [100, 150, 200, 250, 300, 350], "Ni in a cycle": [0, 0, 0, 0, 0, 0, 0], "Al in a cycle": [0.0073, 1.3, 7.2, 160, 3.7], "Ni from the precursor alone, with no sink for its carbon": [0, 0, 0, 0, 0, 0, 0], "Ni from the precursor alone, if its residues can form solids, and its carbon graphite, with no barrier": [0, 0, 0, 0, 0, 0, 0], "atoms from Al(C2H5)3 alone, in one dose after a long exposure of the clean face": [0, 2.9, 17, 3.5, 0.38, 0.98], "C left in broken ligands by its first dose": [0, 0, 0, 0, 0], "at_125_°C_where_the_cycles_give_no_growth": {"left_on_each_nm2": {"Al(C2H5)*": 4.0, "C2H5*": 1.9, "H*": 0.33}}}}, "one_simulated_cycle": {"about": "Only the largest amounts are given.", "doses": [{"dose": "NiCp2", "gases_given_off_less_taken_up": {"C2H4(g)": 0.22, "H2(g)": 0.13}, "left_after_its_purge": {"CH*": 0.66, "CHCHCC*": 0.33, "C*": 0.099}, "change_in_solids": {"Al(s)": 0.25}}, {"dose": "Al(C2H5)3", "gases_given_off_less_taken_up": {"C2H4(g)": 160, "H2(g)": 82, "C2H6(g)": 0.51, "C2H2(g)": 0.24}, "left_after_its_purge": {"CH*": 0.69, "C*": 0.063}}]}, "simulated_window_up_to_400_°C": {"rev-vdW-DF2": "none", "r²SCAN+rVV10": "none", "optB88-vdW": "none", "RPBE": "none", "agreement": "No functional has one.", "rev-vdW-DF2, if every adsorbate crowds every other": "none"}}